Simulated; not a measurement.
{"formula": "CaV2O6", "space_group": "C2/m", "property": "the electronic and static permittivities, Born charges and optical vibrations at Γ", "method": {"name": "the dielectric response, starting from the crystal as relaxed in PBE+U (U = 2.4 eV on V)", "program": "our DFT code", "run_in": "PBE+U", "as_run": ["Our DFT code calculated the response to a field and the vibrations at Γ by perturbation theory in PBE+U, for the relaxed crystal."], "by_quantity": ["birefringence: PBE+U, of the electrons alone, at long wavelengths; in size", "refractive index: PBE+U, of the electrons alone, at long wavelengths"], "in_general": "Perturbation theory gives the electronic permittivity and, except in most magnets, the Born charges. Where it can't take the ground state's functional, another stands in. Harmonic vibrations give the ions' part. Against measurements, r²SCAN's electronic permittivity was typically 5% off (HSE06's 2%), at worst 31% high or 66% low, and the top frequency 3%. Across 120 crystals, r²SCAN's static permittivity was typically 4% off below 20, and 21% above. Our DFT code gives the electrons' response and force constants. A repeat uses VASP. Our own scripts take slopes where runs give only forces or Berry phases, impose symmetry and sum rules, find the modes, and apply Gonze and Lee's formulas."}, "notes": ["Our DFT code calculated the response to a field and the vibrations at Γ by perturbation theory in PBE+U, for the relaxed crystal."], "structure": {"cell": {"a": 10.852, "b": 3.666, "c": 7.217, "beta": 100.64}, "sites": [["Ca", "2a", 0, 0, 0], ["V", "4i", 0.254, 0, 0.6774], ["O", "4i", 0.1277, 0, 0.7707], ["O", "4i", 0.2364, 0, 0.3967], ["O", "4i", 0.3827, 0, 0.8504]], "relaxed_in": "PBE+U (U = 2.4 eV on V)", "starting_structure": "a calculated one from the Materials Project"}, "values": {"electronic_permittivity": 3.7, "static_permittivity": 11.4, "refractive_index": 1.925, "birefringence": 0.274, "lowest_optical_vibration_at_Γ_in_cm⁻¹": 75, "highest_vibration_at_Γ_without_the_longitudinal_shift_in_cm⁻¹": 976, "highest_vibration_at_Γ_with_the_longitudinal_shift_in_cm⁻¹": 1024}, "notes_on_the_results": {"notes": ["Electronic permittivity ε∞, with the ions held: 4.29 along b, and from 3.23 to 3.60 in the plane of a and c, with a mean of 3.70. Well below the gap and above the vibrations, the mean gives a refractive index of 1.925, and the birefringence is 0.274.", "Born charges in e, as means over directions: Ca +3.07 (principal values +2.48, +3.28 and +3.45), V +4.14 (principal values +3.01, +3.61 and +5.80), O1 −1.46 (principal values −3.05, −0.80 and −0.54), O2 −2.29 (principal values −4.72, −1.81 and −0.34), O3 −1.93 (principal values −3.56, −1.52 and −0.69).", "Static permittivity, with the ions free and the cell held: 17.4 along b, and from 7.16 to 9.58 in the plane of a and c, with a mean of 11.4. Of the 7.69 that the ions add to the mean, 1.95 comes from the vibration at 310 cm⁻¹ (kinetic energy 76% O and 17% Ca), 1.55 from that at 192 cm⁻¹ (80% Ca and 16% O) and 1.38 from that at 458 cm⁻¹ (91% O). The lowest vibration that adds 0.1 or more is at 125 cm⁻¹ (96% O), and adds 0.17. The polar vibrations' mean frequency, weighted by what each adds and taken over inverse squares, is 257 cm⁻¹.", "Optical vibrations at Γ, without the longitudinal shift, run from 75 to 976 cm⁻¹, and number 24. The lowest one's kinetic energy is 80% O and 20% V, and the highest one's 80% O and 20% V. With the field that a long polar wave brings, the highest frequency in any direction is 1024 cm⁻¹, and that vibration's kinetic energy is 73% O and 27% V."]}, "run_times": {"this_calculation": ["Our DFT code, PBE+U DFPT Γ-point phonons, permittivity and Born charges with their ground state (9 atoms, 120 k-points, 480-point k-mesh for the field's response in a reduced basis): 1.9 min on 16 vCPUs (AMD EPYC)."]}}